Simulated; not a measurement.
{"formula": "Fr2IrF6", "space_group": "I4/mmm", "property": "refractive index and optical absorption", "method": {"name": "r²SCAN by independent particles, moved to HSE06's gap, without excitons, local fields, phonons or spin–orbit coupling", "program": "dft", "known_error": "We have no test on magnets, and in our tests on 54 other crystals with direct gaps over 1.2 eV, it missed the refractive index measured below the gap by 3% on average."}, "notes": ["Spin–orbit coupling, which is left out, may change the gap and this spectrum.", "The onsets share the error of HSE06's gap. In our one test on a magnet of a 4d or 5d metal HSE06's gap was about 2 eV wider than the measured one, and in 44 magnetic insulators of 3d metals it missed by 0.7 eV on average.", "Coordinates of k are in the reciprocal axes of the conventional cell.", "The remaining notes are on the crystal's structure and ground state.", "Nearly all the compounds of Fr from which the hull is built are copies of like elements' compounds, so a missing competing phase is likelier than usual.", "With spin–orbit coupling a gap in r²SCAN is usually too narrow, so it needn't be nearer the real one than the gap without.", "The magnetic orders were compared without spin–orbit coupling, which is strong on Ir, and can change which is lowest.", "r²SCAN can choose the wrong magnetic order, or give one to a crystal that really has none."], "caution": "Some of these results are doubtful; see the notes after them.", "structure": {"cell": {"a": 6.419, "c": 9.565}, "sites": [["Fr", "4d", 0, 0.5, 0.25], ["Ir", "2a", 0, 0, 0], ["F", "4e", 0, 0, 0.2078], ["F", "8h", 0.2126, 0.2126, 0]], "relaxed_in": "r²SCAN", "starting_structure": "a guess, made by putting other elements into another crystal's structure, with its cell estimated from like compounds, by learned potentials and a fit to DFT's volumes"}, "values": {"refractive_index_at_long_wavelengths": 1.57, "electronic_permittivity": 2.46, "refractive_index_at_589_nm": 1.59, "refractive_index_at_589_nm_by_polarisation": {"across c": 1.6, "along c": 1.57}, "birefringence_at_long_wavelengths": 0.023, "birefringence_at_589_nm": 0.024, "abbe_number": null, "onset_of_direct_absorption_at_1_per_μm_eV": 5.73, "onset_above_band_gap_eV": 3.59, "onset_of_direct_absorption_at_10_per_μm_eV": 5.91, "direct_absorption_at_589_nm_per_μm": 0, "efficiency_of_an_ideal_solar_cell_0.5_μm_thick_by_direct_absorption_percent": 1.1}, "ground_state": {"method": "r²SCAN", "program": "dft", "energy_above_hull_meV_per_atom": 0, "magnetic_order": "ferromagnetic", "kind_of_order_is_decided_in_this_method": false}, "notes_on_the_results": {"notes": ["Every transition is moved up by 1.61 eV, which makes the least direct gap 2.17 eV, as in HSE06. The band gap in HSE06 is 2.14 eV, and without phonons nothing is absorbed between the two.", "The transition across r²SCAN's least direct gap, at the zone-boundary point k = (0, 0, 1), is forbidden or nearly so: its Kane energy 2|p|²/m is under 0.01 eV. No transition at that point up to 3.0 eV higher has a mean Kane energy of 1 eV.", "Direct absorption that is under 1 per μm, but can still matter in a thick piece, begins at the least direct gap of 2.17 eV.", "Some polarisation reaches 1 per μm at 5.42 eV, but from 6.40 to 6.98 eV none does, and only at 7.17 eV do they all. By axis, it is first reached at 5.42 eV across c and 7.17 eV along c. In between, the strongest absorption falls back to 0.01 per μm, at 6.46 eV.", "Up to 9 eV, the mean ε₂, smoothed by 0.1 eV, has peaks of 2.2 at 6.1 eV, 0.14 at 7.2 eV and 1.7 at 8.6 eV.", "The mean index rises by 0.0057 from 656 to 486 nm, for an Abbe number of 102.5, which doesn't count, since the crystal absorbs at or near those wavelengths.", "Sunlight (AM1.5G) offers 11.7 mA/cm² above the band gap of 2.14 eV, of which a film 500 nm thick on a mirror, with no reflection at its front, absorbs 0.7. With only the radiative loss of a perfect absorber with that gap, a film's efficiency would be 1.1%. That is as uncertain as the absorption near the edge.", "The shift exceeds the gap that it corrects, so the strength of the absorption near the edge is uncertain. Where that absorption is strong, the index is uncertain too, even at long wavelengths. In a magnet one shift for all transitions is crude, and those within an ion's own shell, which colour many such crystals, are missing. If p, d or f levels of Ir form a band edge, spin–orbit coupling mixes them, which can brighten a weak or forbidden transition, though not one that parity forbids, and can shrink the spread between polarisations.", "A weaker band lies below the main absorption, and the onset at 1 per μm may be either's.", "The remaining notes are on the crystal's structure and ground state.", "The crystal's relaxation began in space group Fm-3m with 9 atoms in the primitive cell, and didn't keep that symmetry.", "The magnetic order is undecided, since the lowest states are too close to rank with confidence.", "Without a U, the gap in r²SCAN of a compound with moments on an open d shell can be several times too narrow.", "Spin–orbit coupling takes the ground state's largest spin moment from 0.51 to 0.20 μB."]}, "run_times": {"this_property": ["HSE06 single point with band energies (9 atoms, 75 k-points, bands at 4 k-points, spin-polarised): 37 s on 32 vCPUs (Intel Xeon).", "r²SCAN single point with independent-particle optics, 2 runs (9 atoms, 200 k-points, spin-polarised): 68 s (1 k-point for the optics, 19 empty bands) and 12 min (43 empty bands, k·p interpolation between the k-points) on 4 vCPUs (Intel Xeon).", "Together these used 73 vCPU-minutes."]}}